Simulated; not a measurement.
{"material": "amorphous SiO₂/largely crystalline HfO₂ with an oxide layer of 75% B and 25% Nb", "family": "dipole layers between amorphous silica and largely crystalline hafnia", "design": {"dopant": "Nb", "codopant": "B", "share": 75}, "added_cations_1e14_per_cm2": {"B": 5.44, "Nb": 1.81}, "method": "Learned potentials made this structure. NEP89 quenched the two films, and PET-MAD relaxed them, and then, with every mass set to 25 u, melted the middle of the stack at 5000 K, held it at 3200 K for 4.5 ps, cooled it to 1400 K in 9 ps and then to 100 K, and relaxed it. r²SCAN at 500 eV (PAW, Γ point, dipole correction) then relaxed it for up to 12 steps, towards 0.12 eV/Å. Atoms tagged 0 stayed where the potentials put them, and those tagged 2 moved as one body. The undoped stacks' and crystalline oxides' values were calculated beforehand in the DFT code, with the same PAW files. A threshold shift is the vacuum step of a blank, which is the same stack with a layer of HfO₂, less this stack's.", "check_against_measurements": "This method missed its check: for six elements, differences between mean shifts were 0.32 V off, where 0.25 was allowed and predicting no change gives 0.44. That supports a large change's direction, and not its size. The other quantities are unchecked. No measured shift was compared for B. No measured shift was compared for Nb.", "limits": "There is no silicon channel, gate metal or fixed charge, and the layer was put at the interface by hand. The potentials have no explicit long-range electrostatics. PET-MAD's energies favour large dipoles more than r²SCAN's do, so it probably exaggerates differences between layers. The slab's free faces can set its gap. The melt's height is fixed by an assumed volume for each oxide, which the added thickness mostly repeats.", "note": "This is one small glass. Its step scatters from glass to glass by 0.6 to 1.2 V, depending on the layer, so only the mean of many is a prediction. A state's shares are as the DFT code divides it among the atoms, and another division would give other shares.", "zero_of_the_shifts": "The blank only adds HfO₂ to HfO₂, which should shift nothing, yet its vacuum step lies 0.26 ± 0.05 V from that of the stack with no layer, for an unknown cause. So the zero of these shifts is unsure by about that much, and those from the blank were mostly more negative than the measured ones. This layer's mean shift is negative from the blank and positive from the stack with no layer, so the calculation doesn't show which way it moves a threshold.", "threshold_shift_of_all_cells_V": {"mean": -0.099, "standard_error": 0.079, "cells": 126, "mean_from_the_stack_with_no_layer": 0.168}, "r2SCAN": {"vacuum_step_hafnia_less_silica_eV": -0.566, "slab_gap_eV": 3.368, "highest_filled_state_shares": {"O": 0.95, "Si": 0.0, "Hf": 0.05, "B": 0.0, "Nb": 0.0}, "lowest_empty_state_shares": {"O": 0.33, "Si": 0.02, "Hf": 0.02, "B": 0.01, "Nb": 0.62}, "threshold_shift_V": -0.35, "largest_force_left_eV_per_angstrom": 1.129, "dopants": {"B": {"effective_coordination_number": 2.96, "oxygen_bond_angstrom": 1.369, "share_of_its_oxygens_on_Si": 0.38, "share_of_its_oxygens_on_Hf": 0.31}, "Nb": {"effective_coordination_number": 3.94, "oxygen_bond_angstrom": 1.851, "share_of_its_oxygens_on_Si": 0.25, "share_of_its_oxygens_on_Hf": 0.38}}, "Si_O_Si_bridges": 43, "oxygens_on_one_Si": 10, "O_O_bonds": 0}, "structure_from_the_learned_potentials": {"cell_angstrom": [10.5, 10.5, 30.0], "elements": "O O O O O O O O O O Si O O Si O Si O Si Si Si O O Si O Si Si O O O O O O O O O Si Si Si Si O O O O Si Si Si Si O O O O O O Si O Si Si Si O Si Si O O O Si O O O O O O O O O Hf O O Hf O O O O Hf Hf O Hf Hf O O O O O O O Hf Hf Hf O O O Hf O O O O Hf O O O O O Hf Hf O O O O Hf O O O Hf Hf O O Hf Hf O O O Hf O Hf O O Hf Hf O Hf O Hf O O O O O O O O B B O Nb O O B Nb O O O B O O B O B", "tags": "1111110101100110011011001100011111101000000011001010110101000101010000002122121222221111211211111221122111122212122222112121221122222111112122111111111111111111111111", "positions_angstrom": [[0.885, 4.475, 13.804], [2.118, 6.709, 15.491], [9.5, 10.359, 11.297], [1.441, 0.56, 10.448], [9.922, 5.298, 11.638], [3.465, 4.725, 16.446], [4.453, 9.65, 7.259], [9.561, 0.223, 13.798], [8.537, 1.467, 6.81], [8.184, 7.138, 11.026], [4.213, 4.057, 11.491], [7.376, 3.233, 5.497], [0.946, 4.693, 7.499], [5.937, 1.74, 12.367], [5.62, 0.563, 11.239], [6.876, 3.673, 9.421], [5.668, 2.308, 7.022], [7.039, 7.827, 11.973], [1.918, 2.123, 10.716], [7.638, 4.477, 6.538], [7.596, 4.66, 10.47], [7.034, 2.093, 9.784], [7.037, 1.801, 6.282], [3.736, 7.984, 9.318], [2.031, 3.47, 13.27], [10.486, 10.361, 10.026], [4.227, 7.091, 6.911], [0.634, 2.072, 7.091], [2.06, 8.692, 7.392], [0.066, 0.833, 15.904], [5.651, 3.318, 11.878], [4.301, 5.561, 10.803], [7.544, 9.271, 12.506], [1.258, 2.598, 12.12], [8.836, 4.836, 14.002], [10.15, 5.696, 7.523], [6.331, 6.543, 14.799], [1.544, 3.213, 7.828], [5.978, 0.838, 9.67], [6.539, 0.26, 5.906], [0.088, 8.867, 9.225], [5.784, 6.479, 8.888], [7.687, 3.846, 8.036], [4.573, 2.698, 8.148], [3.586, 6.308, 16.127], [4.804, 6.954, 10.082], [0.469, 8.68, 7.643], [9.09, 5.178, 6.398], [5.649, 7.872, 11.119], [5.279, 3.87, 9.063], [6.709, 6.978, 13.294], [10.352, 9.984, 6.867], [3.433, 2.738, 10.887], [8.504, 0.081, 12.563], [9.738, 0.863, 8.997], [10.149, 5.368, 13.248], [5.798, 6.813, 7.28], [8.827, 5.734, 10.499], [4.536, 1.378, 9.104], [9.944, 0.983, 7.397], [3.575, 8.362, 7.729], [6.549, 5.265, 20.851], [6.461, 5.6, 6.452], [3.27, 4.41, 12.772], [6.073, 9.755, 7.122], [4.97, 1.636, 13.678], [9.519, 5.755, 9.016], [6.605, 8.215, 6.97], [3.15, 3.108, 7.488], [6.627, 10.364, 8.538], [1.504, 2.949, 9.416], [10.481, 7.232, 7.126], [4.648, 1.326, 22.685], [9.804, 7.93, 20.666], [1.146, 8.047, 24.075], [1.143, 9.301, 22.492], [6.111, 9.386, 17.46], [6.394, 5.462, 22.974], [0.961, 2.411, 18.753], [1.148, 6.576, 22.687], [6.394, 4.088, 24.445], [8.142, 9.303, 22.492], [9.895, 5.464, 22.975], [4.647, 2.795, 24.076], [6.141, 7.911, 20.049], [1.123, 3.754, 20.351], [9.905, 1.137, 19.18], [8.188, 7.553, 18.653], [8.145, 6.578, 22.685], [6.36, 4.354, 17.6], [2.933, 2.619, 20.373], [1.149, 4.05, 22.495], [4.73, 6.672, 15.052], [6.451, 10.329, 20.862], [2.758, 6.415, 19.15], [1.175, 9.068, 20.365], [2.662, 1.263, 18.704], [2.897, 1.648, 24.502], [2.895, 4.089, 24.453], [1.045, 10.402, 18.89], [8.07, 3.681, 20.404], [9.891, 1.649, 24.502], [2.897, 6.899, 24.503], [9.988, 5.184, 20.896], [6.284, 2.801, 20.195], [6.532, 6.143, 19.06], [1.069, 7.642, 18.893], [6.395, 9.339, 24.45], [8.146, 1.331, 22.676], [4.646, 6.578, 22.683], [2.875, 10.461, 20.766], [9.893, 0.213, 22.976], [4.568, 3.789, 20.366], [6.394, 6.897, 24.502], [9.895, 6.899, 24.501], [4.652, 9.302, 22.49], [4.643, 4.051, 22.494], [2.895, 0.213, 22.975], [3.102, 7.973, 20.36], [9.8, 2.61, 20.627], [1.144, 1.326, 22.692], [4.686, 9.344, 20.407], [4.647, 8.047, 24.074], [9.846, 10.448, 20.852], [2.896, 9.34, 24.444], [8.145, 2.797, 24.071], [7.974, 8.852, 16.981], [3.78, 2.908, 17.967], [8.146, 4.055, 22.489], [6.4, 1.646, 24.499], [8.145, 8.048, 24.076], [9.894, 4.091, 24.446], [6.398, 0.21, 22.974], [2.782, 5.151, 20.864], [2.765, 2.454, 14.307], [9.939, 6.439, 19.316], [8.065, 9.067, 20.319], [6.648, 4.945, 14.868], [1.145, 2.799, 24.079], [1.461, 9.582, 15.17], [2.896, 5.461, 22.979], [9.89, 9.34, 24.447], [4.482, 0.059, 18.697], [4.619, 5.418, 19.16], [8.002, 3.14, 15.48], [7.162, 7.343, 15.913], [8.56, 10.105, 18.644], [10.445, 6.937, 13.667], [3.67, 7.138, 17.487], [9.485, 0.347, 15.164], [5.555, 0.053, 17.802], [9.934, 7.948, 16.406], [0.717, 7.861, 15.161], [7.52, 1.406, 12.67], [4.63, 2.789, 15.726], [3.935, 3.476, 16.749], [7.094, 2.792, 17.138], [8.326, 5.113, 18.991], [8.421, 2.471, 18.418], [6.059, 1.24, 17.343], [1.34, 0.281, 15.963], [1.089, 5.161, 18.875], [8.392, 10.4, 15.812], [4.127, 2.302, 14.554], [2.328, 0.733, 16.725], [7.843, 4.309, 14.759]]}, "structure_after_r2SCAN": {"cell_angstrom": [10.5, 10.5, 30.0], "elements": "O O O O O O O O O O Si O O Si O Si O Si Si Si O O Si O Si Si O O O O O O O O O Si Si Si Si O O O O Si Si Si Si O O O O O O Si O Si Si Si O Si Si O O O Si O O O O O O O O O Hf O O Hf O O O O Hf Hf O Hf Hf O O O O O O O Hf Hf Hf O O O Hf O O O O Hf O O O O O Hf Hf O O O O Hf O O O Hf Hf O O Hf Hf O O O Hf O Hf O O Hf Hf O Hf O Hf O O O O O O O O B B O Nb O O B Nb O O O B O O B O B", "tags": "1111110101100110011011001100011111101000000011001010110101000101010000002122121222221111211211111221122111122212122222112121221122222111112122111111111111111111111111", "positions_angstrom": [[0.824, 4.266, 13.816], [2.018, 6.232, 15.455], [9.459, 10.312, 11.271], [1.435, 0.513, 10.398], [9.93, 5.142, 11.609], [3.36, 4.294, 16.436], [4.453, 9.65, 7.259], [9.492, 0.193, 13.76], [8.537, 1.467, 6.81], [8.208, 7.05, 11.118], [4.169, 3.988, 11.496], [7.376, 3.233, 5.497], [0.946, 4.693, 7.499], [5.89, 1.644, 12.334], [5.604, 0.476, 11.197], [6.876, 3.673, 9.421], [5.668, 2.308, 7.022], [7.029, 7.703, 12.054], [1.902, 2.068, 10.684], [7.638, 4.477, 6.538], [7.585, 4.641, 10.476], [7.026, 2.094, 9.788], [7.037, 1.801, 6.282], [3.736, 7.984, 9.318], [1.993, 3.317, 13.248], [10.463, 10.342, 10.02], [4.227, 7.091, 6.911], [0.634, 2.072, 7.091], [2.06, 8.692, 7.392], [-0.021, 0.417, 15.927], [5.594, 3.226, 11.885], [4.262, 5.498, 10.798], [7.509, 9.178, 12.516], [1.209, 2.498, 12.075], [8.757, 4.315, 13.849], [10.15, 5.696, 7.523], [6.229, 6.076, 14.72], [1.544, 3.213, 7.828], [5.978, 0.838, 9.67], [6.539, 0.26, 5.906], [0.088, 8.867, 9.225], [5.784, 6.479, 8.888], [7.687, 3.846, 8.036], [4.573, 2.698, 8.148], [3.526, 5.862, 16.03], [4.784, 6.907, 10.092], [0.469, 8.68, 7.643], [9.09, 5.178, 6.398], [5.643, 7.74, 11.186], [5.279, 3.87, 9.063], [6.732, 6.86, 13.403], [10.352, 9.984, 6.867], [3.411, 2.669, 10.876], [8.453, 0.001, 12.532], [9.738, 0.863, 8.997], [10.034, 5.053, 13.233], [5.798, 6.813, 7.28], [8.844, 5.676, 10.514], [4.536, 1.378, 9.104], [9.944, 0.983, 7.397], [3.575, 8.362, 7.729], [6.521, 4.785, 20.581], [6.461, 5.6, 6.452], [3.203, 4.302, 12.766], [6.073, 9.755, 7.122], [4.904, 1.423, 13.593], [9.519, 5.755, 9.016], [6.605, 8.215, 6.97], [3.15, 3.108, 7.488], [6.627, 10.364, 8.538], [1.504, 2.949, 9.416], [10.481, 7.232, 7.126], [4.552, 0.789, 22.43], [9.753, 7.417, 20.38], [1.05, 7.51, 23.819], [1.047, 8.764, 22.236], [6.008, 8.867, 17.088], [6.298, 4.925, 22.719], [0.898, 1.889, 18.549], [1.052, 6.038, 22.432], [6.298, 3.55, 24.189], [8.046, 8.766, 22.236], [9.799, 4.927, 22.719], [4.551, 2.258, 23.821], [5.957, 7.395, 19.761], [1.007, 3.255, 20.109], [9.806, 0.639, 18.916], [8.03, 7.076, 18.567], [8.049, 6.041, 22.429], [6.172, 3.924, 17.335], [2.81, 2.089, 20.24], [1.052, 3.512, 22.239], [4.617, 6.194, 14.889], [6.355, 9.81, 20.618], [2.69, 5.912, 18.966], [1.084, 8.541, 20.118], [2.594, 0.738, 18.612], [2.801, 1.11, 24.247], [2.799, 3.551, 24.198], [0.943, 9.887, 18.65], [8.01, 3.239, 20.127], [9.795, 1.112, 24.246], [2.801, 6.362, 24.247], [9.859, 4.675, 20.603], [6.212, 2.343, 19.837], [6.428, 5.629, 18.762], [1.046, 7.154, 18.637], [6.299, 8.802, 24.195], [8.05, 0.794, 22.421], [4.55, 6.04, 22.428], [2.772, 9.958, 20.492], [9.797, -0.324, 22.72], [4.46, 3.253, 20.095], [6.298, 6.359, 24.246], [9.799, 6.362, 24.245], [4.555, 8.765, 22.234], [4.546, 3.513, 22.238], [2.799, -0.324, 22.719], [2.989, 7.458, 20.197], [9.694, 2.098, 20.37], [1.048, 0.788, 22.436], [4.6, 8.804, 20.157], [4.551, 7.51, 23.819], [9.714, 9.938, 20.588], [2.8, 8.803, 24.188], [8.049, 2.26, 23.815], [7.86, 8.224, 16.866], [3.776, 2.465, 17.956], [8.049, 3.518, 22.233], [6.304, 1.109, 24.244], [8.049, 7.51, 23.82], [9.798, 3.553, 24.191], [6.302, -0.327, 22.719], [2.672, 4.622, 20.628], [2.724, 2.263, 14.232], [9.857, 5.96, 18.972], [7.982, 8.573, 20.11], [6.517, 4.495, 14.493], [1.049, 2.261, 23.824], [1.193, 9.0, 15.416], [2.8, 4.923, 22.724], [9.794, 8.803, 24.192], [4.426, -0.471, 18.434], [4.524, 4.933, 18.996], [7.782, 2.683, 15.312], [6.976, 6.586, 16.034], [8.44, 9.586, 18.382], [10.175, 6.598, 13.806], [3.685, 6.714, 17.36], [9.553, -0.174, 15.065], [5.472, -0.477, 17.516], [9.783, 6.908, 16.657], [0.504, 7.265, 15.377], [7.475, 1.326, 12.611], [4.574, 2.402, 15.704], [3.892, 3.07, 16.744], [6.922, 2.331, 16.981], [8.25, 4.618, 18.652], [8.333, 1.975, 18.141], [6.01, 0.697, 17.065], [1.222, -0.2, 16.025], [1.027, 4.664, 18.628], [8.733, 9.384, 15.52], [4.064, 2.041, 14.494], [2.299, 0.298, 16.6], [7.7, 3.826, 14.545]]}, "run_times": ["melt and quench of 2 cells with the learned potential PET-MAD, 64 runs (166 atoms): 2,622 to 7,358 s each on 4 vCPUs (AMD EPYC, Intel Xeon).", "r²SCAN relaxation, 128 runs (166 atoms): 108 to 1,376 s each on 16 vCPUs (AMD EPYC, Intel Xeon).", "HSE06 single point, 4 runs (166 atoms): 600 to 848 s each on 16 vCPUs (AMD EPYC, Intel Xeon)."]}